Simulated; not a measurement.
{"formula": "CsRb2As", "space_group": "P6_3/mmc", "property": "relaxed structure and formation energy", "method": {"name": "r²SCAN+rVV10", "program": "dft"}, "notes": ["The hull is built from a list of measured and predicted phases of these elements, in the same method. Most of those were relaxed by a learned potential and then loosely by DFT, which in a few left the potential's cell as it was.", "The formation energy is relative to bcc Cs, bcc Rb and grey As."], "caution": "Some of these results are doubtful; see the notes after them.", "structure": {"cell": {"a": 6.224, "c": 10.494}, "sites": [["Cs", "2b", 0, 0, 0.25], ["Rb", "4f", "1/3", "2/3", 0.5809], ["As", "2c", "1/3", "2/3", 0.25]], "relaxed_in": "r²SCAN+rVV10", "before_relaxation": {"source": "a calculated one from the Alexandria database", "space_group": "Cmcm", "cell": {"a": 5.737, "b": 12.928, "c": 10.782}, "sites": [["Cs", "4c", 0, 0.056, 0.25], ["Rb", "8f", 0, 0.3351, 0.0686], ["As", "4c", 0, 0.7504, 0.25]]}}, "values": {"formation_energy_eV_per_atom": -0.404, "energy_above_hull_meV_per_atom": 40, "cohesive_energy_eV_per_atom": 1.78, "band_gap_eV": 0.06, "gap_is_direct": false, "least_direct_gap_eV": 0.25, "density_g_per_cm3": 3.57, "volume_Å3_per_atom": 44.01, "magnetic_order": "none", "dimensions_of_bonding": 3, "is_polar": false, "nearest_neighbours_Å": {"Rb–As": 3.47, "Cs–As": 3.59}, "neighbours": {"Cs": "3 As at 3.59 Å [CsAs₃ trigonal plane]", "Rb": "4 As (1 at 3.47 and 3 at 4.01 Å), 4 Rb (1 at 3.55 and 3 at 3.97 Å) and 3 Cs at 4.01 Å [RbAs₄ tetrahedron, uneven bonds, angles 102 to 116°]", "As": "8 Rb (2 at 3.47 and 6 at 4.01 Å) and 3 Cs at 3.59 Å"}, "lowest_mixture_of_other_formulas": [{"formula": "Cs2RbAs", "space_group": "P6_3/mmc", "share_of_atoms": 0.5, "formation_energy_eV_per_atom": -0.455, "structure_is_from": "OQMD"}, {"formula": "Rb3As", "space_group": "P6_3cm", "share_of_atoms": 0.5, "formation_energy_eV_per_atom": -0.42, "structure_is_by_analogy": true}], "energy_above_that_mixture_meV_per_atom": 34}, "notes_on_the_results": {"notes": ["DFT reaches this structure both by itself and after a learned potential has taken the relaxation's first steps. No distortion of lower symmetry was looked for, except any that an order of spins or orbitals brings, so the crystal may be unstable against one.", "With a gap as narrow as this crystal's, r²SCAN+rVV10 can put the wrong valley lowest, as it does in Ge.", "The crystal's relaxation began in space group Cmcm with 8 atoms in the primitive cell, and ended within 0.03 Å of the higher symmetry of space group P6_3/mmc.", "The strongest bonds, judged by their lengths, form layers, but the longer bonds between those, of which the shortest is Rb–As at 4.01 Å, add up to enough for the network to count as three-dimensional. They wouldn't if all were about 0.1 Å longer, so calling it three-dimensional says little about how firmly the layers hold.", "The crystal lies 40 meV per atom above another structure of this formula, one from our own calculations in space group Fm-3m. That structure has a formation energy of −0.444 eV per atom and 37.7 Å³ per atom, and is listed with 4 atoms in its primitive cell. On its own mesh of k-points, that structure's gap is 1.3 eV in r²SCAN+rVV10.", "No moments survive from a start with parallel spins.", "The band gap is indirect, from H to Γ. The least direct gap lies at Γ.", "In r²SCAN+rVV10, a gap as narrow as this crystal's is often half the real one, or less."], "on_the_method": {"known_error": "On compounds with a large volume per atom in our tests, it missed measured formation enthalpies by 0.06 eV per atom and volumes by 1.7% on average. Its competing phases and elements may have used any of our builds. Put on one zero, their energies agreed within 0.13 meV per atom in nine of ten, but about one magnetic run in fifty ended in another state."}}, "run_times": {"relaxation_and_ground_state": ["The learned potential PET-MAD, first guess at the structure, which DFT may not use (8 atoms): 9 s on 4 vCPUs (AMD EPYC).", "r²SCAN+rVV10 single point, 4 runs (8 atoms): from 17 s (32 k-points, spin-polarised) to 20 s (108 k-points, light settings) on 4 vCPUs (Intel Xeon), summing to 72 s.", "r²SCAN+rVV10 relaxation, 4 runs (8 atoms): from 15 s (108 k-points, 2 steps) to 22 s (120 k-points, 11 steps) on 16 vCPUs (Intel Xeon), summing to 69 s.", "r²SCAN+rVV10 relaxation (8 atoms, 48 k-points, 2 steps): 9 s on 4 vCPUs (Intel Xeon).", "r²SCAN+rVV10 single point with band energies (8 atoms, 144 k-points, bands at 135 k-points): 8 s on 16 vCPUs (Intel Xeon).", "r²SCAN+rVV10 single point with band energies (8 atoms, 144 k-points, bands at 12 k-points): 25 s on 4 vCPUs (Intel Xeon).", "Together these used 28 vCPU-minutes."]}}